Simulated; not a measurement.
{"formula": "Te2O5", "space_group": "P2_1", "property": "core-level binding energy in X-ray photoemission", "of": {"line": "Te 3d5/2"}, "method": {"name": "HSE06 without the valence electrons' spin–orbit coupling, with a core electron taken out of one atom in a supercell of 56 atoms, and the valence electrons relaxed (ΔSCF)", "program": "dft", "known_error": "In our tests without moments, this calculation in HSE06 put 15 measured lines of elements past Ti too low by 0.4 to 2.8 eV, so only differences between one element's crystals should be set against measurements."}, "notes": ["The hole leaves the supercell charged. The DFT code adds 0.52 eV for its periodic images, with the electrons' permittivity of 3.7 to 4.8 that it gives in r²SCAN.", "Counted from the valence band's top, an energy tells as much of that top as of the atom's charge, and a spectrum that is counted from the Fermi level would lie higher.", "The sites of Te are numbered as the structure lists them, and a value without a site is the mean over its atoms.", "The energies are the calculation's own, with no measured line to set their scale. In the supercell, the DFT code's search for a lower state of the electrons was off. Satellites, vibrations and surfaces are left out.", "The remaining notes are on the crystal's structure and ground state.", "The gap in r²SCAN is typically 20 to 30% too narrow, by our tests."], "values": {"binding_energy_from_the_valence_band_top_eV": 571.18, "binding_energy_from_the_valence_band_top_by_site_eV": {"Te1": 570.9, "Te2": 571.46}, "counted_from": "the valence band's top"}, "structure": {"cell": {"a": 5.411, "b": 4.73, "c": 8.029, "beta": 103.83}, "sites": [["Te", "2a", 0.1378, 0, 0.3785], ["Te", "2a", 0.2562, 0.3866, 0.0106], ["O", "2a", 0.0336, 0.6477, 0.0966], ["O", "2a", 0.1223, 0.3467, 0.4885], ["O", "2a", 0.1676, 0.5798, 0.7932], ["O", "2a", 0.333, 0.2078, 0.2238], ["O", "2a", 0.4692, 0.1464, 0.9085]], "relaxed_in": "r²SCAN", "starting_structure": "a measured one from the Crystallography Open Database"}, "ground_state": {"method": "r²SCAN", "program": "dft", "energy_above_hull_meV_per_atom": 0, "magnetic_order": "none"}, "notes_on_the_results": {"notes": ["The same calculation in plain r²SCAN gives a mean of 574.28 eV. Part of that difference is the core's own, and alike in all of the element's crystals."]}, "run_times": {"this_property": ["HSE06 single point (14 atoms, 24 k-points): 20 s on 16 vCPUs (AMD EPYC).", "r²SCAN DFPT permittivity and Born charges with their ground state (14 atoms, 90 k-points, 90-point k-mesh for the density and further k-points of its own for the field's response): 14 s on 16 vCPUs (AMD EPYC).", "pydefect, image-charge correction: 2 s on 4 vCPUs (AMD EPYC).", "HSE06 ΔSCF core-level binding energy from a ground state and a spin-polarised core-hole run, 2 runs (56 atoms, 6 k-points): 28 min each on 16 vCPUs (AMD EPYC).", "r²SCAN single point (14 atoms, 24 k-points): 11 s on 4 vCPUs (AMD EPYC).", "r²SCAN ΔSCF core-level binding energy from a ground state and a spin-polarised core-hole run, 2 runs (56 atoms, 6 k-points): 41 to 51 s each on 16 vCPUs (AMD EPYC).", "Together these used 15 vCPU-hours."]}}